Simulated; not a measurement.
{"formula": "K2SiSeS2", "space_group": "C2/m", "property": "orbital make-up of the electronic states", "method": {"name": "r²SCAN+rVV10, with Löwdin's projections of the states", "program": "our DFT code", "known_error": "In our tests on 61 crystals, our DFT code and VASP agreed within 0.05 eV on a centre and 1 point on a share nine times in ten, but another choice of orbitals often changes a share by 10 to 60% of itself, and typically moves a centre by 0.1 eV, or by 0.3 for an early metal's d and 0.7 for a metal's p."}, "notes": ["Our DFT code projects the states on free atoms' orbitals, made orthogonal by Löwdin's method, and our own script averages over energy, so counts and shares are approximate.", "A shell's centre is the mean energy of the middle 80% of its filled states, over all its element's atoms, and its marks are the means around their 10% and 90% points. Its count includes its share of the bonds, so a formally empty shell has one too.", "Energies are from the valence-band top, and states are counted down to −17 eV. A shell may have gaps between its marks, so its centre is a mean and needn't be a level. Weight in a distant band can pull a mark far out, and the centre too.", "The shares of the highest filled and the lowest empty state are means over any states that are degenerate with them. Those within 0.3 eV can differ, since a flatter band nearby can outweigh that state.", "These states are calculated without spin–orbit coupling, which would split Se 4p.", "The remaining notes are on the crystal's structure and ground state.", "The gap in r²SCAN+rVV10 is typically 20 to 30% too narrow, by our tests."], "caution": "Some of these results are doubtful; see the notes after them.", "values": {"filled_shells": {"K 3p": {"electrons_per_atom": 6.0, "centre_eV": -13.06, "lower_mark_eV": -13.3, "upper_mark_eV": -12.7}, "Si 3p": {"electrons_per_atom": 2.2, "centre_eV": null, "lower_mark_eV": null, "upper_mark_eV": -2.6}, "Se 4p": {"electrons_per_atom": 4.9, "centre_eV": -1.18, "lower_mark_eV": -3.8, "upper_mark_eV": -0.2}, "S 3p": {"electrons_per_atom": 4.9, "centre_eV": -2.23, "lower_mark_eV": -5.5, "upper_mark_eV": -0.6}}, "shares_within_0.3_eV_of_the_valence_band_top_percent": {"Se 4p": 68, "S 3p": 30, "the rest": 3}, "shares_within_0.3_eV_of_the_conduction_band_bottom_percent": {"S 3p": 22, "Si 3p": 16, "Se 4p": 4, "the rest": 57}, "shares_of_the_highest_filled_state_percent": {"Se 4p": 84, "S 3p": 15, "the rest": 1}, "shares_of_the_lowest_empty_state_percent": {"S 3p": 20, "Si 3p": 17, "Se 4p": 3, "the rest": 60}}, "structure": {"cell": {"a": 12.984, "b": 6.672, "c": 9.38, "beta": 125.49}, "sites": [["K", "4i", 0.079, 0, 0.3668], ["K", "4i", 0.2978, 0, 0.1752], ["Si", "4i", 0.3818, 0, 0.8201], ["Se", "4i", 0.3892, 0, 0.5897], ["S", "4g", 0, 0.2564, 0], ["S", "4i", 0.2058, 0, 0.7765]], "relaxed_in": "r²SCAN+rVV10", "starting_structure": "a calculated one from the Open Quantum Materials Database"}, "ground_state": {"method": "r²SCAN+rVV10", "program": "our DFT code", "energy_above_hull_meV_per_atom": 0, "magnetic_order": "none"}, "notes_on_the_results": {"notes": ["Part of Si 3p lies far down, among the s bands, which pull its lower mark down to −12.9 eV, and can pull its centre too, which comes out at −6.34 eV, so neither is given as a value.", "The highest energy at which K 3p holds most of the states is −12.87 eV, and the next band begins 0.15 eV above that.", "The rest of the states lies in shells that aren't named, such as most elements' outer s, or in no orbital, as between the atoms. At the conduction-band bottom it is so large that the named shells are a poor description. Most metals' empty p shells aren't projected on, so their neighbours' counts and shares take in part of that weight."]}, "run_times": {"this_property": ["Our DFT code, r²SCAN+rVV10 single point with density of states (12 atoms, 5×5×5 k-mesh, 10×10×10 k-mesh for the density of states): 61 s on 16 vCPUs (Intel Xeon)."]}}